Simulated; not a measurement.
{"formula": "MgCu3", "space_group": "P6_3/mmc", "property": "Bader charges", "method": {"name": "r²SCAN, with Bader's analysis of the density", "program": "our DFT code", "known_error": "In our tests on over 100 crystals, our DFT code's and VASP's mean charges of an element differed by 0.01 e in the median, and by about 0.3 e at most, in perchlorates, where our DFT code's match a calculation with all the electrons."}, "notes": ["A Bader charge is not an oxidation state: in a salt it's usually smaller, and in an alloy it also counts how the atoms share the space.", "Our own script averages the atoms' charges, and gives any maximum of the density on a bond between two like atoms of a non-metal or metalloid to those atoms.", "Electrons between the atoms, as in an electride, count as an atom's unless the density has a maximum there."], "values": {"mean_charges_e": {"Mg": 1.59, "Cu": -0.53}, "mean_basin_volumes_Å3": {"Mg": 5.3, "Cu": 15.6}}, "structure": {"cell": {"a": 5.291, "c": 4.284}, "sites": [["Mg", "2c", "1/3", "2/3", 0.25], ["Cu", "6h", 0.8402, 0.6804, 0.25]], "relaxed_in": "r²SCAN", "starting_structure": "a calculated one from the Alexandria database"}, "ground_state": {"method": "r²SCAN", "program": "our DFT code", "energy_above_hull_meV_per_atom": 57, "magnetic_order": "none"}, "run_times": {"this_property": ["Our DFT code, r²SCAN single point with Bader charges (8 atoms, 1,200 k-points): 21 s on 4 vCPUs (AMD EPYC)."]}}